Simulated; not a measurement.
{"formula": "Ca5As3F", "space_group": "I4/mcm", "property": "electronic permittivity and Born charges", "method": {"name": "HSE06 perturbation theory, with the ions held, on the structure from r²SCAN", "program": "dft", "known_error": "In our tests of HSE06 on 19 crystals without moments, the electronic permittivity was typically 2% from the measured one, and at worst 35% too low."}, "notes": ["The indices and the reflectance, at normal incidence, hold well below the gap and above the vibrations, and the polarisability is by Clausius and Mossotti's relation. A single permittivity is a mean over directions, and the single index and the reflectance follow from the mean electronic permittivity. The principal indices are listed lowest first, and the birefringence is their spread.", "Tensors have x along a and y in the plane of a and b, and a Born tensor is that of the atom at its site's listed position, with a row for each direction of the field. An element's sites are numbered in the structure's order.", "The structure's stability wasn't tested in HSE06.", "The remaining notes are on the crystal's structure and ground state.", "The gap in r²SCAN is typically 20 to 30% too narrow, by our tests."], "caution": "Some of these results are doubtful; see the notes after them.", "values": {"electronic_permittivity": 7.63, "refractive_index": 2.76, "principal_refractive_indices": [2.684, 2.801, 2.801], "birefringence": 0.117, "reflectance_below_the_gap": 0.219, "electronic_polarisability_Å3_per_formula_unit": 35.4, "electronic_permittivity_tensor": [[7.85, 0, 0], [0, 7.85, 0], [0, 0, 7.21]], "born_charges_e": [{"site": "Ca1", "mean": 2.24, "tensor": [[2.24, 0, 0], [0, 2.24, 0], [0, 0, 2.23]]}, {"site": "Ca2", "mean": 2.29, "tensor": [[2.33, -0.18, 0.12], [-0.18, 2.33, 0.12], [0.08, 0.08, 2.22]]}, {"site": "As1", "mean": -3.15, "tensor": [[-3.02, 0, 0], [0, -3.02, 0], [0, 0, -3.4]]}, {"site": "As2", "mean": -3.11, "tensor": [[-3.33, 0.19, 0], [0.19, -3.33, 0], [0, 0, -2.66]]}, {"site": "F", "mean": -2.04, "tensor": [[-1.86, 0, 0], [0, -1.86, 0], [0, 0, -2.39]]}]}, "structure": {"cell": {"a": 8.008, "c": 13.416}, "sites": [["Ca", "4c", 0, 0, 0], ["Ca", "16l", 0.1514, 0.6514, 0.137], ["As", "4a", 0, 0, 0.25], ["As", "8h", 0.3437, 0.8437, 0], ["F", "4b", 0, 0.5, 0.25]], "relaxed_in": "r²SCAN", "starting_structure": "a guess, made by putting other elements into another crystal's structure, and relaxing or resizing it with learned potentials"}, "ground_state": {"method": "r²SCAN", "program": "dft", "energy_above_hull_meV_per_atom": 0, "magnetic_order": "none"}, "notes_on_the_results": {"notes": ["The DFT code puts the error of ε∞ from its k-points at 0.16, or 2.1% of its mean, which is within the 5% that we allow.", "Where the gap without exact exchange is narrow or closed, as it is here, HSE06's electronic permittivity can be far off."]}, "run_times": {"this_property": ["HSE06 single point (18 atoms, 3×3×3 k-mesh): 53 s on 16 vCPUs (Intel Xeon).", "HSE06 DFPT permittivity and Born charges with their ground state (18 atoms, 3×3×3 k-mesh, 6×6×6 k-mesh for the field's response in a reduced basis, 2×2×2 k-mesh for the exact exchange in that response): 42 min on 32 vCPUs (Intel Xeon).", "Together these used 22 vCPU-hours."]}}